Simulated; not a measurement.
{"conductor": "Cu (fcc)", "boundary": "Σ73 (830)[001] symmetric tilt boundary", "disorientation_deg": 41.1, "series": ["The resistance of grain boundaries in Cu (fcc): symmetric tilt about [001]", "The resistance of the Σ73 (830)[001] symmetric tilt boundary in cubic conductors"], "method": "Landauer transmission at zero bias between two semi-infinite perfect crystals, from plane-wave PAW DFT in our DFT code, in r²SCAN, PBEsol and LAK (the meta-GGA of Lebeda, Aschebrock and Kümmel), all on one structure. The junction's potential comes from a slab of 259 atoms, with about 15 Å or more of each crystal, k-points that span 38 Å or more, a Gaussian smearing of 0.1 eV and no search for lower electronic states. The program then solved that slab again with Fermi–Dirac occupations at 300 K, on k-points that it chose for an error of 1% in the resistance (97 inequivalent ones in r²SCAN, where the table of runs counts the first run's). Each crystal's potential comes from a bulk run of its own. The plane waves fade out smoothly around 450 eV in r²SCAN, 360 eV in PBEsol and 570 eV in LAK. The conductance per area, G, is averaged over the electrons' energies at 300 K, with the atoms at rest, and is summed over 656 inequivalent k-points in r²SCAN, which the program refined. With G₁ and G₂ the perfect crystals' ballistic conductances, the specific resistance is 1/G − (1/G₁ + 1/G₂)/2, a formula that takes the arriving electrons' directions to be randomised. 1 fΩ m² is 10⁻¹⁵ Ω m².", "structure_found_by": "The clean boundary is flat, ordered and at 0 K. 4,258 trials on interatomic potentials, ranked by the learned potential PET-MAD, proposed its forms. r²SCAN relaxed the best in a periodic bicrystal, whose boundaries are about 12 Å apart, and this is the lowest that ended soundly, or the simplest that ties with it. It was then set between two perfect crystals at r²SCAN's lattice, which were held at the offset of that bicrystal's grains, and r²SCAN relaxed the 24 Å between them again, in a slab with about 7 Å or more of each.", "tests": "On 15 ordered grain boundaries in 11 conductors, 25 Å of each crystal in the slab changed the resistance by at most 0.5%. Relaxing a region about 10 Å thicker around each of those boundaries changed its resistance by at most 2%. As a second code, SIESTA with TBtrans repeated 200 of our smaller ordered boundaries in PBEsol, on the same structures and by the same formula. Of those, 95 had a guest, and 183 were drawn at random. It gave no result on 2 more. Our DFT code's whole resistance differed from SIESTA's by a median 1.3%, and by at most 20%.", "lab_check": "This method missed its lab check. As a share of what measured polycrystals show for each boundary crossed, which is itself uncertain by up to twofold, the median resistance of clean coincidence boundaries was about 90% in Al, 20% in Cu and 20% in Ni. Against less certain measurements it was about 50% in Au and 80% in Mo. Aluminium's coherent twin resisted 9 times as much as in its one measurement, in each of two programs. Earlier studies by this method missed too, as real boundaries in bulk metals resisted more than the calculated ones.", "results": {"r²SCAN": {"specific_resistance_fOhm_m2": 0.154, "conductance_per_fOhm_m2": 0.9765, "perfect_crystal's_ballistic_conductance_per_fOhm_m2": 1.15, "percent_of_channels_reflected": 15.0, "program's_estimate_of_the_k_sum's_error_in_the_conductance_percent": 0.4}, "PBEsol": {"specific_resistance_fOhm_m2": 0.152, "conductance_per_fOhm_m2": 0.9796, "perfect_crystal's_ballistic_conductance_per_fOhm_m2": 1.15, "percent_of_channels_reflected": 14.9, "program's_estimate_of_the_k_sum's_error_in_the_conductance_percent": 0.4}, "LAK": {"specific_resistance_fOhm_m2": 0.158, "conductance_per_fOhm_m2": 0.9693, "perfect_crystal's_ballistic_conductance_per_fOhm_m2": 1.15, "percent_of_channels_reflected": 15.4, "program's_estimate_of_the_k_sum's_error_in_the_conductance_percent": 0.3}}, "range_across_methods_as_percent_of_their_mean": 4.0, "resistivity_that_one_such_boundary_across_a_line_every_10_nm_would_add_uOhm_cm": {"r²SCAN": 1.54, "PBEsol": 1.52, "LAK": 1.58}, "the_boundary": {"about": "In r²SCAN, for the clean boundary in the periodic bicrystal. A bond joins atoms within 3.05 Å. An atom is disturbed if its neighbours lie, as a root mean square, over a tenth of the shortest bond from their places in either grain.", "lattice_constants_A": [3.576, 3.576, 3.576], "energy_J_m2": 1.052, "excess_volume_A3_per_A2": 0.32, "repeat's_area_A2": 54.6, "the_boundary's_plane_is": "a mirror", "disturbed_atoms_per_nm2": 31.1, "net_bonds_missing_per_nm2": 16.5, "shortest_distances_A": {"bicrystal": {"Cu–Cu": 2.25}, "bulk": {"Cu–Cu": 2.53}}}, "its_electrons": {"method": "r²SCAN", "percent_reflected_at_0.15_eV_below_the_Fermi_level_at_it_and_0.15_eV_above": [14, 15, 16], "least_and_most_Bader_charge_e": {"between_the_crystals": {"Cu": [-0.1, 0.12]}, "in_the_lower_crystal": {"Cu": 0.0}}}, "structure": {"repeat_in_the_plane_A": [[3.5757, 0.0, 0.0], [-1.7878, 15.2752, 0.0]], "lower_crystal": {"fills_the_heights_below_A": 0.053, "vectors_A": [[-3.5757, 0.0, 0.0], [-1.7878, -15.2752, 0.0], [0.0, -5.6497, 0.2092]], "atoms_A": [["Cu", 0.0, 2.825, 6.017]]}, "atoms_between_A": [["Cu", 0.0, 8.261, 0.161], ["Cu", 0.0, 2.62, 0.365], ["Cu", 1.788, 12.242, 0.566], ["Cu", 1.788, 6.585, 0.792], ["Cu", 1.788, 0.946, 0.986], ["Cu", 0.0, 10.561, 1.202], ["Cu", 0.0, 4.913, 1.424], ["Cu", 1.788, 14.548, 1.614], ["Cu", 1.788, 8.883, 1.838], ["Cu", 1.788, 3.245, 2.046], ["Cu", 0.0, 12.874, 2.23], ["Cu", 0.0, 7.207, 2.473], ["Cu", 0.0, 1.574, 2.662], ["Cu", 1.788, 11.194, 2.857], ["Cu", 1.788, 5.532, 3.107], ["Cu", 0.0, 15.179, 3.282], ["Cu", 0.0, 9.511, 3.505], ["Cu", 0.0, 3.863, 3.738], ["Cu", 1.788, 13.507, 3.9], ["Cu", 1.788, 7.826, 4.149], ["Cu", 1.788, 2.195, 4.347], ["Cu", 0.0, 11.835, 4.512], ["Cu", 0.0, 6.149, 4.791], ["Cu", 0.0, 0.531, 4.962], ["Cu", 1.788, 10.149, 5.149], ["Cu", 1.788, 4.476, 5.426], ["Cu", 0.0, 14.141, 5.574], ["Cu", 0.0, 8.454, 5.807], ["Cu", 0.0, 2.812, 6.044], ["Cu", 1.788, 12.474, 6.178], ["Cu", 1.788, 6.763, 6.466], ["Cu", 1.788, 1.157, 6.65], ["Cu", 0.0, 10.8, 6.779], ["Cu", 0.0, 5.082, 7.119], ["Cu", 1.788, 14.771, 7.261], ["Cu", 1.788, 9.091, 7.43], ["Cu", 1.788, 3.42, 7.757], ["Cu", 0.0, 13.105, 7.865], ["Cu", 0.0, 7.381, 8.119], ["Cu", 0.0, 1.784, 8.37], ["Cu", 1.788, 11.433, 8.451], ["Cu", 1.788, 5.694, 8.794], ["Cu", 1.788, 0.142, 8.938], ["Cu", 0.0, 9.767, 9.013], ["Cu", 0.0, 4.034, 9.479], ["Cu", 1.788, 13.7, 9.55], ["Cu", 1.788, 7.983, 9.701], ["Cu", 0.0, 12.057, 10.149], ["Cu", 1.788, 2.423, 10.114], ["Cu", 0.0, 6.317, 10.537], ["Cu", 0.0, 0.739, 10.674], ["Cu", 1.788, 10.365, 10.71], ["Cu", 1.788, 4.686, 11.081], ["Cu", 0.0, 14.296, 11.099], ["Cu", 0.0, 8.666, 11.121], ["Cu", 1.788, 12.732, 12.243], ["Cu", 1.788, 7.094, 12.243], ["Cu", 1.788, 1.271, 12.243], ["Cu", 0.0, 10.909, 12.243], ["Cu", 0.0, 3.116, 12.243], ["Cu", 0.0, 8.666, 13.366], ["Cu", 0.0, 14.296, 13.388], ["Cu", 1.788, 4.686, 13.405], ["Cu", 1.788, 10.365, 13.777], ["Cu", 0.0, 0.739, 13.813], ["Cu", 0.0, 6.317, 13.95], ["Cu", 1.788, 2.423, 14.373], ["Cu", 0.0, 12.057, 14.338], ["Cu", 1.788, 7.983, 14.786], ["Cu", 1.788, 13.7, 14.937], ["Cu", 0.0, 4.034, 15.008], ["Cu", 0.0, 9.767, 15.474], ["Cu", 1.788, 0.142, 15.549], ["Cu", 1.788, 5.694, 15.693], ["Cu", 1.788, 11.433, 16.036], ["Cu", 0.0, 1.784, 16.117], ["Cu", 0.0, 7.381, 16.367], ["Cu", 0.0, 13.105, 16.622], ["Cu", 1.788, 3.42, 16.73], ["Cu", 1.788, 9.091, 17.057], ["Cu", 1.788, 14.771, 17.226], ["Cu", 0.0, 5.082, 17.368], ["Cu", 0.0, 10.8, 17.708], ["Cu", 1.788, 1.157, 17.836], ["Cu", 1.788, 6.763, 18.021], ["Cu", 1.788, 12.474, 18.309], ["Cu", 0.0, 2.812, 18.443], ["Cu", 0.0, 8.454, 18.68], ["Cu", 0.0, 14.141, 18.913], ["Cu", 1.788, 4.476, 19.061], ["Cu", 1.788, 10.149, 19.338], ["Cu", 0.0, 0.531, 19.525], ["Cu", 0.0, 6.149, 19.696], ["Cu", 0.0, 11.835, 19.975], ["Cu", 1.788, 2.195, 20.14], ["Cu", 1.788, 7.826, 20.337], ["Cu", 1.788, 13.507, 20.587], ["Cu", 0.0, 3.863, 20.748], ["Cu", 0.0, 9.511, 20.981], ["Cu", 0.0, 15.179, 21.205], ["Cu", 1.788, 5.532, 21.38], ["Cu", 1.788, 11.194, 21.63], ["Cu", 0.0, 1.574, 21.825], ["Cu", 0.0, 7.207, 22.014], ["Cu", 0.0, 12.874, 22.256], ["Cu", 1.788, 3.245, 22.441], ["Cu", 1.788, 8.883, 22.649], ["Cu", 1.788, 14.548, 22.872], ["Cu", 0.0, 4.913, 23.063], ["Cu", 0.0, 10.561, 23.285], ["Cu", 1.788, 0.946, 23.501], ["Cu", 1.788, 6.585, 23.695], ["Cu", 1.788, 12.242, 23.921], ["Cu", 0.0, 2.62, 24.121], ["Cu", 0.0, 8.261, 24.326]], "upper_crystal": {"fills_the_heights_above_A": 24.433, "vectors_A": [[3.5757, 0.0, 0.0], [1.7878, 15.2752, 0.0], [0.0, 5.6497, 0.2092]], "atoms_A": [["Cu", 1.788, 12.45, 18.26]]}}, "run_times": ["r²SCAN relaxation between two leads, in our DFT code (181 atoms): 21 s on one H200.", "r²SCAN transmission in our DFT code (259 atoms): 1,294 s on one H200.", "PBEsol transmission in our DFT code (259 atoms): 582 s on one H200.", "LAK transmission in our DFT code (259 atoms): 2,834 s on one H200."]}